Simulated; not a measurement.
{"formula": "ZnSiP2", "space_group": "I-42d", "property": "dielectric response", "method": {"name": "r²SCAN perturbation theory, at 0 K", "program": "dft", "known_error": "In our tests against measurements, in r²SCAN, electronic permittivities of main-group and closed-shell compounds were typically 4% too high (65 crystals), and static ones under 20 were 4% off (85, mostly measured at room temperature)."}, "notes": ["The indices and the reflectance, at normal incidence, hold well below the gap and above the vibrations, and the polarisability is by Clausius and Mossotti's relation. A single permittivity is a mean over directions, and the single index and the reflectance follow from the mean electronic permittivity. The principal indices are listed lowest first, and the birefringence is their spread.", "Tensors have x along a and y in the plane of a and b, and a Born tensor is that of the atom at its site's listed position, with a row for each direction of the field.", "The listed frequencies are harmonic, at Γ and transverse, with each degenerate set given once. Stability away from Γ wasn't calculated.", "The static permittivity is for a cell that keeps its shape, so it leaves out any part from a piezoelectric strain.", "The remaining notes are on the crystal's structure and ground state.", "The gap in r²SCAN is typically 20 to 30% too narrow, by our tests."], "structure": {"cell": {"a": 5.377, "c": 10.466}, "sites": [["Zn", "4a", 0, 0, 0], ["Si", "4b", 0, 0, 0.5], ["P", "8d", 0.2668, 0.25, 0.125]], "relaxed_in": "r²SCAN", "starting_structure": "a calculated one from the Open Quantum Materials Database"}, "values": {"static_permittivity": 11.2, "electronic_permittivity": 9.49, "ionic_permittivity": 1.74, "refractive_index": 3.08, "principal_refractive_indices": [3.076, 3.076, 3.091], "birefringence": 0.016, "reflectance_below_the_gap": 0.26, "electronic_polarisability_Å3_per_formula_unit": 13.3, "static_permittivity_tensor": [[11.2, 0, 0], [0, 11.2, 0], [0, 0, 11.3]], "electronic_permittivity_tensor": [[9.46, 0, 0], [0, 9.46, 0], [0, 0, 9.56]], "born_charges_e": [{"site": "Zn", "mean": 1.63, "tensor": [[1.73, 0.03, 0], [-0.03, 1.73, 0], [0, 0, 1.44]]}, {"site": "Si", "mean": 2.19, "tensor": [[2.11, -0.1, 0], [0.1, 2.11, 0], [0, 0, 2.36]]}, {"site": "P", "mean": -1.91, "tensor": [[-1.86, 0, 0], [0, -1.98, 0.21], [0, 0.12, -1.9]]}], "infrared_active_frequencies_cm-1": [109, 151, 188, 262, 326, 347, 457, 487, 487], "permittivity_that_each_adds": [0.0, 0.01, 0.19, 0.12, 0.18, 0.28, 0.08, 0.6, 0.28], "other_optical_frequencies_cm-1": [135, 327, 334, 337, 387, 464], "highest_polar_longitudinal_frequency_cm-1": 511}, "measured": ["Measured: electronic permittivity 9.6 (in the basal plane).", "Measured: electronic permittivity 9.4 (in the basal plane).", "Measured: electronic permittivity 9.68 (along c, 300 K, infrared reflectivity).", "Measured: highest zone-centre phonon 494 cm⁻¹ (optical phonon spectroscopy).", "Measured: refractive index 3.06 (at 900 nm, in the basal plane, 300 K).", "Measured: refractive index 3.31 (at 600 nm, in the basal plane, 300 K).", "Measured: size of the birefringence 0.007 (at 2066 nm, 300 K).", "Measured: size of the birefringence 0.0065 (at 2066 nm, 77 K).", "Measured: static permittivity 11.52 (average over crystal directions).", "Measured: static permittivity 11.2."], "ground_state": {"method": "r²SCAN", "program": "dft", "energy_above_hull_meV_per_atom": 0, "magnetic_order": "none"}, "notes_on_the_results": {"notes": ["Of the 1.74 that the ions add to the mean permittivity, 0.60 comes from the vibration at 487 cm⁻¹ (kinetic energy 56% Si and 44% P), 0.28 from that at 347 cm⁻¹ (81% P and 14% Zn) and 0.28 from that at 487 cm⁻¹ (54% P and 46% Si). The lowest vibration that adds 0.1 or more is at 188 cm⁻¹ (36% Zn, 33% P and 31% Si), and adds 0.19. The polar vibrations' mean frequency, weighted by what each adds and taken over inverse squares, is 338 cm⁻¹.", "The lowest optical vibration's kinetic energy is 75% Zn and 21% P, and the highest one's 54% P and 46% Si."]}, "run_times": {"this_property": ["r²SCAN DFPT Γ-point phonons, permittivity and Born charges with their ground state (8 atoms, 5×5×5 k-mesh, 6×6×6 k-mesh for the field's response in a reduced basis): 58 s on 16 vCPUs (AMD EPYC)."]}}